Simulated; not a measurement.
{"formula": "K2AgCr2O8·2H2O", "space_group": "P-1", "property": "effective masses", "method": {"name": "r²SCAN without spin–orbit coupling or phonons, as the bare bands' conductivity masses, averaged over each edge's carriers at 300 K", "program": "The DFT code and BoltzTraP2 26.3.1"}, "notes": ["A carrier's mass is the harmonic mean over directions.", "The distance to the next band is the least at one k-point, among the states within 0.1 eV of the edge.", "The moments are held in their order, which a real crystal may have lost at 300 K. Another order, even of nearly the same energy, can halve or double a heavy mass.", "Values are capped at 50 mₑ. A heavier mass is only rough, and the interpolation's noise can make it far too light.", "The remaining notes are on the crystal's structure and ground state.", "r²SCAN can choose the wrong magnetic order, or give one to a crystal that really has none."], "caution": "Some of these results are doubtful; see the notes after them.", "values": {"electron_mass_mₑ": "over 50", "electron_masses_by_direction_mₑ": {"at 23° from [10−1]": 30, "at 16° from b": "over 50", "at 19° from the normal to the bc plane": "over 50"}, "electron_density_of_states_mass_mₑ": 17, "effective_density_of_conduction_states_at_300_K_per_cm3": 1.8e+21, "distance_to_the_next_conduction_band_of_its_spin_eV": 1.55, "hole_mass_mₑ": 50, "hole_masses_by_direction_mₑ": {"at 3° from [1−1−1]": 29, "at 28° from b": "over 50", "at 20° from [101]": "over 50"}, "hole_density_of_states_mass_mₑ": 17, "effective_density_of_valence_states_at_300_K_per_cm3": 1.7e+21, "distance_to_the_next_valence_band_of_its_spin_eV": 0.29}, "structure": {"cell": {"a": 6.056, "b": 6.191, "c": 7.438, "alpha": 109.07, "beta": 95.82, "gamma": 108}, "sites": [["K", "2i", 0.3596, 0.7001, 0.2396], ["Ag", "1a", 0, 0, 0], ["Cr", "2i", 0.3007, 0.6533, 0.756], ["O", "2i", 0.0752, 0.9743, 0.2829], ["O", "2i", 0.084, 0.682, 0.8767], ["O", "2i", 0.2263, 0.3598, 0.6176], ["O", "2i", 0.337, 0.8187, 0.6255], ["O", "2i", 0.4522, 0.2652, 0.0864], ["H", "2i", 0.0566, 0.1439, 0.6902], ["H", "2i", 0.1233, 0.1331, 0.3944]], "relaxed_in": "r²SCAN", "starting_structure": "a calculated one from the Open Quantum Materials Database"}, "ground_state": {"method": "r²SCAN", "program": "dft", "energy_above_hull_meV_per_atom": 9, "magnetic_order": "antiferromagnetic"}, "notes_on_the_results": {"notes": ["Electrons: 29.9 mₑ at 23° from [10−1], 71 at 16° from b and 200 at 19° from the normal to the bc plane, with a harmonic mean of 57. Their density-of-states mass, with all bands and valleys, is 17.1 mₑ. At the edge's own wavevector, the next band of its spin lies 1.73 eV higher. Among the states within 0.1 eV of the edge, that vertical distance falls to about 1.55 eV.", "Holes: 29.4 mₑ at 3° from [1−1−1], 51 at 28° from b and 150 at 20° from [101], with a harmonic mean of 49.9. Their density-of-states mass, with all bands and valleys, is 16.8 mₑ. At the edge's own wavevector, the next band of its spin lies 0.36 eV lower. Among the states within 0.1 eV of the edge, that vertical distance falls to about 0.29 eV.", "The gap of these bands, 0.95 eV, is well under HSE06's, 2.29, so their edges may be other states than the real ones, or have other shapes.", "The magnetic cell is twice as large as the crystal's primitive cell. That folds the bands, so the next band can be the same one, brought from another wavevector.", "The remaining notes are on the crystal's structure and ground state.", "Without a U, the gap in r²SCAN of a compound with moments on an open d shell can be several times too narrow."], "on_the_method": {"known_error": "We have no test on magnets or on bands as narrow as its electrons' and holes', whose masses depend strongly on the functional, and whose real carriers often hop as small polarons."}}, "run_times": {"this_property": ["r²SCAN single point with band energies, 5 runs (38 atoms, 84 k-points, spin-polarised): from 48 s (bands at 1 k-point) to 4.1 min (bands at 320 k-points) on 16 vCPUs (Intel Xeon), summing to 12 min.", "BoltzTraP2, band interpolation and Boltzmann transport (38 atoms, 8 bands, 75 irreducible k-points): 5 s on 4 vCPUs (Intel Xeon).", "Together these used 3.1 vCPU-hours."]}}